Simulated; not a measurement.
{"formula": "C12H32S2Si4", "space_group": "P-1", "property": "spin–orbit splittings at the band edges", "method": {"name": "r²SCAN with spin–orbit coupling", "program": "dft", "known_error": "In our tests on 11 semiconductors with no atom heavier than tellurium, r²SCAN's split-off energies were typically 5% under the measured ones (in Carrier and Wei, arXiv:cond-mat/0403409), while its gaps are usually too narrow, and its spin splittings have had only one test against measurement (Sakano et al., arXiv:1205.3005)."}, "notes": ["The bands, and so the gap, were made self-consistent with spin–orbit coupling, with no atom moved.", "The crystal has an inversion, which with time reversal keeps every level twofold, so no band's spins are split.", "Coordinates of k are in the reciprocal axes of the conventional cell.", "The remaining notes are on the crystal's structure and ground state.", "In a crystal of molecules, the gap in r²SCAN+rVV10 was typically 35 to 45% narrower than by G₀W₀ in our tests."], "values": {"r²SCAN_gap_without_the_coupling_eV": 4.12, "r²SCAN_gap_with_the_coupling_eV": 4.12, "valence_top_at": "zone-boundary point k = (0, 0.5, 0)", "conduction_bottom_at": "zone-boundary point k = (0, 0, 0.5)", "valence_spin_splitting_meV": 0, "valence_spin_splitting_coefficient_α_eV_Å": 0, "conduction_spin_splitting_meV": 0, "conduction_spin_splitting_coefficient_α_eV_Å": 0}, "structure": {"cell": {"a": 6.145, "b": 7.845, "c": 11.075, "alpha": 103.46, "beta": 93.32, "gamma": 107.71}, "sites": [["Si", "2i", 0.134, 0.3868, 0.2127], ["Si", "2i", 0.1586, 0.1413, 0.2942], ["C", "2i", 0.0412, 0.556, 0.3307], ["C", "2i", 0.0899, 0.7082, 0.9325], ["C", "2i", 0.1183, 0.9719, 0.6499], ["C", "2i", 0.2291, 0.9614, 0.1703], ["C", "2i", 0.4013, 0.2314, 0.4281], ["C", "2i", 0.421, 0.5116, 0.1716], ["H", "2i", 0.0024, 0.656, 0.286], ["H", "2i", 0.1127, 0.5118, 0.6317], ["H", "2i", 0.1084, 0.0901, 0.6163], ["H", "2i", 0.1789, 0.631, 0.4093], ["H", "2i", 0.154, 0.5991, 0.9499], ["H", "2i", 0.154, 0.8739, 0.5723], ["H", "2i", 0.2348, 0.8193, 0.9165], ["H", "2i", 0.2648, 0.0223, 0.7245], ["H", "2i", 0.3156, 0.8831, 0.2139], ["H", "2i", 0.3468, 0.0333, 0.1138], ["H", "2i", 0.3723, 0.3357, 0.5041], ["H", "2i", 0.4113, 0.6224, 0.1294], ["H", "2i", 0.4201, 0.1195, 0.4666], ["H", "2i", 0.4845, 0.4182, 0.1047], ["H", "2i", 0.4356, 0.7045, 0.6033], ["H", "2i", 0.449, 0.425, 0.7452], ["S", "2i", 0.0284, 0.1936, 0.933]], "relaxed_in": "r²SCAN+rVV10", "starting_structure": "a measured one from the Crystallography Open Database"}, "ground_state": {"method": "r²SCAN+rVV10", "program": "dft", "energy_above_hull_meV_per_atom": 116, "magnetic_order": "none"}, "notes_on_the_results": {"notes": ["Without the coupling, neither edge is a threefold level that lies clear of the other bands, so no split-off energy is given.", "The remaining notes are on the crystal's structure and ground state.", "Its volume ends 5% smaller than in the measured structure from which it began. The calculation leaves out thermal and zero-point expansion."]}, "run_times": {"this_property": ["r²SCAN single point, 2 runs (50 atoms): 6 s (24 k-points) and 13 s (90 k-points) on 16 vCPUs (AMD EPYC).", "r²SCAN single point with band energies, 3 runs (50 atoms, 24 k-points): from 8 s (bands at 15 k-points) to 19 s (bands at 111 k-points) on 16 vCPUs (AMD EPYC), summing to 40 s.", "r²SCAN+SOC single point with band energies (50 atoms, 24 k-points, with a search for the band edges over many further k-points): 22 s on 16 vCPUs (AMD EPYC).", "Together these used 22 vCPU-minutes."]}}